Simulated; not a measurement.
{"formula": "K3ErV2O8", "space_group": "P-3m1", "property": "orbital make-up of the electronic states", "method": {"name": "r²SCAN, with Löwdin's projections of the states", "program": "our DFT code", "known_error": "In our tests on 61 crystals, our DFT code and VASP agreed within 0.05 eV on a centre and 1 point on a share nine times in ten, but another choice of orbitals often changes a share by 10 to 60% of itself, and typically moves a centre by 0.1 eV, or by 0.3 for an early metal's d and 0.7 for a metal's p."}, "notes": ["Our DFT code projects the states on free atoms' orbitals, made orthogonal by Löwdin's method, and our own script averages over energy, so counts and shares are approximate.", "A shell's centre is the mean energy of the middle 80% of its filled states, over all its element's atoms, and its marks are the means around their 10% and 90% points. Its count includes its share of the bonds, so a formally empty shell has one too.", "What a shell has below the lowest energy that is counted, as in the 2s bands of N, O and F, is left out, so its count can be short.", "Energies are from the valence-band top, and states are counted down to −12 eV, or −17 for K 3p. A shell may have gaps between its marks, so its centre is a mean and needn't be a level. Weight in a distant band can pull a mark far out, and the centre too.", "The shares of the highest filled and the lowest empty state are means over any states that are degenerate with them. Those within 0.3 eV can differ, since a flatter band nearby can outweigh that state.", "The rest of the states lies in shells that aren't named, such as most elements' outer s, or in no orbital, as between the atoms. Most metals' empty p shells aren't projected on, so their neighbours' counts and shares take in part of that weight.", "The d shell of Er is wide enough to take in part of the neighbours' states, so its weight in the filled states can be too high.", "The remaining notes are on the crystal's structure and ground state.", "Er is calculated as trivalent, with its 4f electrons held in the core, so their moment and levels are left out. Its PAW file is pslibrary's, regenerated with an added f projector that was set by agreement with VASP.", "The gap in r²SCAN is usually too narrow, but the 4f levels that are left out, above all Pr's and Tb's, can really lie inside a wide gap, and make the real one narrower still."], "structure": {"cell": {"a": 5.888, "c": 7.501}, "sites": [["K", "1a", 0, 0, 0], ["K", "2d", "1/3", "2/3", 0.3181], ["Er", "1b", 0, 0, 0.5], ["V", "2d", "1/3", "2/3", 0.759], ["O", "2d", "1/3", "2/3", 0.9782], ["O", "6i", 0.1743, 0.8257, 0.6769]], "relaxed_in": "r²SCAN", "starting_structure": "a calculated one from the Open Quantum Materials Database"}, "values": {"filled_shells": {"K 3p": {"electrons_per_atom": 6.0, "centre_eV": -11.38, "lower_mark_eV": -11.5, "upper_mark_eV": -11.3}, "Er 5d": {"electrons_per_atom": 1.2, "centre_eV": -2.56, "lower_mark_eV": -3.6, "upper_mark_eV": -1.0}, "V 3d": {"electrons_per_atom": 3.0, "centre_eV": -2.77, "lower_mark_eV": -3.4, "upper_mark_eV": -2.1}, "O 2p": {"electrons_per_atom": 4.9, "centre_eV": -1.69, "lower_mark_eV": -3.2, "upper_mark_eV": -0.3}}, "shares_within_0.3_eV_of_the_valence_band_top_percent": {"O 2p": 98, "V 3d": 1, "the rest": 1}, "shares_within_0.3_eV_of_the_conduction_band_bottom_percent": {"V 3d": 66, "O 2p": 19, "Er 5d": 11, "the rest": 4}, "shares_of_the_highest_filled_state_percent": {"O 2p": 99, "the rest": 1}, "shares_of_the_lowest_empty_state_percent": {"V 3d": 66, "Er 5d": 15, "O 2p": 15, "the rest": 4}}, "ground_state": {"method": "r²SCAN", "program": "our DFT code", "energy_above_hull_meV_per_atom": 0, "magnetic_order_without_4f_moments": "none"}, "notes_on_the_results": {"notes": ["The highest energy at which K 3p holds most of the states is −11.28 eV, and the next band begins 7.70 eV above that."]}, "run_times": {"this_property": ["Our DFT code, r²SCAN single point with density of states (14 atoms, 100 k-points, 968-point k-mesh for the density of states): 13 s on 16 vCPUs (AMD EPYC)."]}}